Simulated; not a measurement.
{"material": "amorphous SiO₂/largely crystalline HfO₂ with an oxide layer of 75% P and 25% La", "family": "dipole layers between amorphous silica and largely crystalline hafnia", "design": {"dopant": "La", "codopant": "P", "share": 75}, "added_cations_1e14_per_cm2": {"La": 1.81, "P": 5.44}, "method": "Learned potentials made this structure. NEP89 quenched the two films, and PET-MAD relaxed them, and then, with every mass set to 25 u, melted the middle of the stack at 5000 K, held it at 3200 K for 4.5 ps, cooled it to 1400 K in 9 ps and then to 100 K, and relaxed it. r²SCAN at 500 eV (PAW, Γ point, dipole correction) then relaxed it for up to 12 steps, towards 0.12 eV/Å. Atoms tagged 0 stayed where the potentials put them, and those tagged 2 moved as one body. The undoped stacks' and crystalline oxides' values were calculated beforehand in the DFT code, with the same PAW files. A threshold shift is the vacuum step of a blank, which is the same stack with a layer of HfO₂, less this stack's. In trials with P alone, no chain of bonds joined the silica to the hafnia in 3 of 16 cells. The shift of such a cell is that of two separate faces with the oxide between them, and not of a bonded gate stack.", "check_against_measurements": "This method missed its check: for six elements, differences between mean shifts were 0.32 V off, where 0.25 was allowed and predicting no change gives 0.44. That supports a large change's direction, and not its size. The other quantities are unchecked. No measured shift was compared for P.", "limits": "There is no silicon channel, gate metal or fixed charge, and the layer was put at the interface by hand. The potentials have no explicit long-range electrostatics. PET-MAD's energies favour large dipoles more than r²SCAN's do, so it probably exaggerates differences between layers. The slab's free faces can set its gap. The melt's height is fixed by an assumed volume for each oxide, which the added thickness mostly repeats.", "note": "This is one small glass. Its step scatters from glass to glass by 0.6 to 1.2 V, depending on the layer, so only the mean of many is a prediction. A state's shares are as the DFT code divides it among the atoms, and another division would give other shares.", "zero_of_the_shifts": "The blank only adds HfO₂ to HfO₂, which should shift nothing, yet its vacuum step lies 0.26 ± 0.05 V from that of the stack with no layer, for an unknown cause. So the zero of these shifts is unsure by about that much, and those from the blank were mostly more negative than the measured ones.", "threshold_shift_of_all_cells_V": {"mean": -0.51, "standard_error": 0.103, "cells": 127, "mean_from_the_stack_with_no_layer": -0.246}, "r2SCAN": {"vacuum_step_hafnia_less_silica_eV": -0.515, "slab_gap_eV": 4.098, "highest_filled_state_shares": {"O": 0.95, "Si": 0.0, "Hf": 0.03, "La": 0.0, "P": 0.02}, "lowest_empty_state_shares": {"O": 0.39, "Si": 0.0, "Hf": 0.6, "La": 0.0, "P": 0.0}, "threshold_shift_V": -0.978, "largest_force_left_eV_per_angstrom": 0.058, "dopants": {"La": {"effective_coordination_number": 5.84, "oxygen_bond_angstrom": 2.469, "share_of_its_oxygens_on_Si": 0.17, "share_of_its_oxygens_on_Hf": 0.33}, "P": {"effective_coordination_number": 3.87, "oxygen_bond_angstrom": 1.534, "share_of_its_oxygens_on_Si": 0.0, "share_of_its_oxygens_on_Hf": 0.52}}, "Si_O_Si_bridges": 48, "oxygens_on_one_Si": 0, "O_O_bonds": 0}, "HSE06_on_that_structure": {"vacuum_step_hafnia_less_silica_eV": -0.597, "slab_gap_eV": 5.177}, "structure_from_the_learned_potentials": {"cell_angstrom": [10.5, 10.5, 30.0], "elements": "O Si Si O O Si Si O O Si O O Si O O O O O Si O O O O O O O O O Si O O Si O O O Si Si O O O Si O O O Si O O Si O O Si Si Si O Si O O O O Si O O Si Si Si O Si Si O O O O Hf Hf O Hf Hf O O O Hf Hf O O O O O O O O O O Hf O O O Hf Hf Hf O O O O O O Hf O Hf O O O O O O O O O Hf Hf Hf O O O Hf O O O Hf O O Hf Hf Hf O O Hf O O Hf O O Hf O Hf O O O La O O P O O O O P O O O O O P P La P O O O P O", "tags": "10001011111010010011000010101010111011110000100001011100011010100010011012111211221212221212222112122111222112121122222121111112121121222211112211111111111111111111111111", "positions_angstrom": [[10.282, 0.085, 9.878], [2.773, 7.508, 5.993], [5.548, 6.995, 6.797], [3.584, 1.217, 7.738], [3.816, 9.432, 17.066], [3.217, 6.475, 8.503], [10.342, 5.052, 10.513], [2.578, 1.488, 10.101], [4.369, 10.119, 9.878], [4.589, 9.843, 11.486], [8.241, 2.538, 9.109], [2.497, 7.604, 7.592], [2.421, 1.411, 11.721], [8.548, 8.969, 5.835], [0.393, 4.509, 6.571], [10.317, 9.03, 12.058], [6.854, 7.806, 7.309], [10.115, 5.268, 8.934], [3.929, 1.08, 9.286], [4.41, 8.246, 11.83], [9.142, 8.653, 8.405], [6.147, 5.694, 6.035], [2.276, 0.732, 5.605], [8.913, 0.657, 7.372], [1.357, 4.524, 10.811], [10.33, 0.14, 5.227], [0.89, 1.014, 12.09], [8.212, 4.478, 7.278], [10.206, 0.044, 11.515], [4.796, 1.503, 5.455], [9.192, 4.038, 11.051], [2.027, 4.667, 6.525], [3.081, 6.798, 10.047], [8.736, 0.413, 12.037], [5.134, 2.1, 9.68], [0.05, 9.358, 8.825], [5.318, 3.701, 9.456], [3.466, 0.268, 12.246], [6.08, 10.306, 11.927], [1.89, 7.627, 12.166], [6.69, 4.342, 6.736], [7.545, 0.778, 5.111], [4.416, 7.71, 5.84], [2.776, 3.269, 6.115], [7.32, 0.636, 11.298], [5.593, 3.934, 7.878], [2.401, 5.958, 5.557], [9.656, 5.201, 7.387], [9.346, 6.672, 6.776], [7.193, 2.242, 11.503], [8.824, 0.057, 5.84], [2.876, 4.289, 11.324], [0.532, 7.818, 11.307], [0.833, 8.273, 9.764], [1.202, 10.078, 5.933], [2.55, 5.073, 8.013], [4.798, 6.534, 8.157], [10.169, 6.458, 11.286], [3.955, 4.275, 10.115], [6.364, 1.635, 5.868], [5.935, 8.225, 16.353], [6.475, 1.238, 7.451], [7.86, 3.314, 10.496], [3.366, 1.736, 6.222], [7.773, 1.135, 8.434], [0.888, 9.844, 7.523], [3.288, 7.102, 11.602], [8.456, 7.984, 7.101], [6.737, 3.186, 5.623], [3.425, 5.57, 12.273], [7.411, 0.206, 9.716], [1.851, 8.677, 5.339], [3.048, 1.896, 18.3], [4.609, 2.085, 24.463], [10.275, 2.162, 20.537], [8.486, 2.784, 17.421], [1.516, 7.507, 20.104], [2.858, 0.936, 24.887], [2.491, 1.942, 20.606], [9.383, 1.104, 17.0], [2.856, 10.002, 23.36], [6.361, 10.001, 23.358], [9.225, 8.728, 16.464], [4.608, 3.338, 22.881], [7.596, 6.868, 20.073], [6.361, 8.628, 24.828], [9.859, 8.627, 24.839], [8.12, 8.59, 22.876], [6.431, 9.522, 21.129], [2.856, 6.189, 24.888], [8.35, 9.689, 19.106], [4.609, 0.613, 23.072], [9.856, 4.747, 23.364], [8.108, 5.866, 23.068], [6.36, 0.936, 24.886], [2.649, 9.782, 21.216], [8.438, 8.567, 20.782], [4.608, 7.335, 24.46], [9.27, 5.891, 19.552], [1.1, 8.589, 22.876], [8.111, 3.34, 22.879], [10.029, 7.353, 20.832], [9.685, 4.543, 21.215], [4.548, 0.47, 19.742], [1.108, 0.616, 23.071], [2.855, 4.749, 23.366], [4.607, 5.863, 23.073], [1.166, 3.774, 20.672], [6.455, 1.723, 21.08], [6.36, 3.377, 24.834], [4.474, 3.198, 19.278], [8.111, 0.616, 23.068], [3.527, 7.249, 20.553], [7.838, 1.858, 19.056], [1.107, 3.338, 22.884], [2.854, 8.628, 24.828], [6.358, 6.188, 24.886], [8.111, 2.083, 24.461], [6.358, 4.75, 23.363], [10.23, 9.981, 17.669], [4.61, 8.588, 22.876], [10.378, 6.753, 15.27], [6.446, 6.102, 17.556], [6.667, 0.346, 19.476], [6.38, 4.347, 21.138], [9.799, 10.071, 21.35], [1.384, 0.766, 18.519], [8.11, 7.335, 24.459], [8.298, 4.197, 19.006], [9.854, 3.375, 24.838], [0.943, 0.468, 20.503], [4.415, 9.003, 20.728], [1.105, 7.336, 24.46], [2.975, 4.42, 21.294], [9.855, 6.184, 24.888], [9.859, 9.997, 23.361], [9.858, 0.932, 24.889], [1.106, 5.864, 23.072], [4.512, 2.422, 21.022], [1.78, 5.09, 16.616], [4.788, 3.242, 14.834], [8.071, 3.097, 20.751], [2.858, 3.378, 24.839], [1.108, 2.082, 24.466], [1.384, 9.267, 16.588], [10.246, 3.742, 17.058], [4.571, 4.341, 17.001], [3.45, 5.226, 15.01], [2.83, 2.929, 12.23], [2.437, 7.609, 18.19], [1.273, 3.781, 17.132], [7.921, 6.794, 15.664], [1.73, 3.522, 18.641], [6.732, 3.03, 16.48], [3.03, 7.481, 15.733], [6.46, 6.694, 16.189], [0.926, 5.66, 19.678], [9.482, 6.611, 17.68], [2.026, 2.589, 16.518], [4.562, 1.828, 16.934], [5.271, 8.396, 18.826], [5.173, 3.098, 16.292], [2.548, 8.341, 16.856], [5.171, 5.494, 19.436], [9.398, 7.208, 16.248], [6.618, 4.329, 10.206], [0.607, 9.149, 19.36], [6.109, 10.361, 17.526], [5.297, 9.104, 17.465], [5.633, 6.14, 15.084]]}, "structure_after_r2SCAN": {"cell_angstrom": [10.5, 10.5, 30.0], "elements": "O Si Si O O Si Si O O Si O O Si O O O O O Si O O O O O O O O O Si O O Si O O O Si Si O O O Si O O O Si O O Si O O Si Si Si O Si O O O O Si O O Si Si Si O Si Si O O O O Hf Hf O Hf Hf O O O Hf Hf O O O O O O O O O O Hf O O O Hf Hf Hf O O O O O O Hf O Hf O O O O O O O O O Hf Hf Hf O O O Hf O O O Hf O O Hf Hf Hf O O Hf O O Hf O O Hf O Hf O O O La O O P O O O O P O O O O O P P La P O O O P O", "tags": "10001011111010010011000010101010111011110000100001011100011010100010011012111211221212221212222112122111222112121122222121111112121121222211112211111111111111111111111111", "positions_angstrom": [[10.295, 0.087, 9.875], [2.773, 7.508, 5.993], [5.548, 6.995, 6.797], [3.584, 1.217, 7.738], [4.718, 8.344, 16.321], [3.217, 6.475, 8.503], [10.322, 5.044, 10.517], [2.586, 1.47, 10.099], [4.365, 10.082, 9.857], [4.603, 9.795, 11.469], [8.222, 2.546, 9.102], [2.497, 7.604, 7.592], [2.442, 1.371, 11.716], [8.548, 8.969, 5.835], [0.393, 4.509, 6.571], [10.356, 9.026, 12.042], [6.854, 7.806, 7.309], [10.115, 5.268, 8.934], [3.935, 1.05, 9.285], [4.437, 8.201, 11.807], [9.142, 8.653, 8.405], [6.147, 5.694, 6.035], [2.276, 0.732, 5.605], [8.913, 0.657, 7.372], [1.32, 4.454, 10.787], [10.33, 0.14, 5.227], [0.905, 1.018, 12.085], [8.212, 4.478, 7.278], [10.221, 0.04, 11.515], [4.796, 1.503, 5.455], [9.162, 4.046, 11.045], [2.027, 4.667, 6.525], [3.077, 6.769, 10.049], [8.748, 0.394, 12.031], [5.15, 2.06, 9.674], [0.05, 9.358, 8.825], [5.305, 3.663, 9.444], [3.476, 0.224, 12.224], [6.093, 10.26, 11.893], [1.919, 7.606, 12.147], [6.69, 4.342, 6.736], [7.545, 0.778, 5.111], [4.416, 7.71, 5.84], [2.776, 3.269, 6.115], [7.327, 0.617, 11.301], [5.593, 3.934, 7.878], [2.401, 5.958, 5.557], [9.656, 5.201, 7.387], [9.346, 6.672, 6.776], [7.195, 2.219, 11.495], [8.824, 0.057, 5.84], [2.843, 4.258, 11.252], [0.566, 7.806, 11.297], [0.844, 8.27, 9.748], [1.202, 10.078, 5.933], [2.55, 5.073, 8.013], [4.798, 6.534, 8.157], [10.187, 6.457, 11.272], [3.905, 4.202, 10.035], [6.364, 1.635, 5.868], [6.803, 7.146, 15.549], [6.475, 1.238, 7.451], [7.839, 3.307, 10.501], [3.366, 1.736, 6.222], [7.773, 1.135, 8.434], [0.888, 9.844, 7.523], [3.312, 7.049, 11.619], [8.456, 7.984, 7.101], [6.737, 3.186, 5.623], [3.466, 5.488, 12.185], [7.434, 0.199, 9.711], [1.851, 8.677, 5.339], [3.973, 0.695, 17.607], [5.47, 0.872, 23.756], [11.165, 0.972, 19.824], [9.352, 1.606, 16.726], [2.401, 6.299, 19.241], [3.719, -0.276, 24.18], [3.379, 0.756, 19.914], [10.257, -0.038, 16.239], [3.716, 8.79, 22.653], [7.222, 8.788, 22.651], [10.204, 7.543, 15.77], [5.469, 2.125, 22.174], [8.458, 5.648, 19.34], [7.222, 7.415, 24.121], [10.72, 7.414, 24.132], [8.98, 7.377, 22.169], [7.286, 8.325, 20.41], [3.717, 4.976, 24.181], [9.197, 8.495, 18.408], [5.47, -0.6, 22.365], [10.717, 3.534, 22.657], [8.969, 4.653, 22.361], [7.22, -0.277, 24.179], [3.522, 8.602, 20.511], [9.302, 7.362, 20.061], [5.469, 6.123, 23.753], [10.139, 4.677, 18.778], [1.961, 7.377, 22.169], [8.972, 2.127, 22.172], [10.905, 6.176, 19.987], [10.542, 3.359, 20.47], [5.406, -0.709, 19.004], [1.968, -0.596, 22.364], [3.716, 3.536, 22.659], [5.468, 4.65, 22.366], [2.052, 2.582, 19.966], [7.332, 0.525, 20.357], [7.221, 2.165, 24.127], [5.394, 2.01, 18.565], [8.971, -0.596, 22.361], [4.388, 6.09, 19.732], [8.77, 0.657, 18.355], [1.968, 2.126, 22.177], [3.715, 7.416, 24.121], [7.219, 4.975, 24.18], [8.971, 0.87, 23.754], [7.219, 3.537, 22.656], [11.168, 8.867, 16.915], [5.47, 7.375, 22.169], [11.265, 5.577, 14.49], [7.395, 5.033, 16.718], [7.553, -0.841, 18.766], [7.238, 3.136, 20.464], [10.678, 8.85, 20.635], [2.265, -0.373, 17.819], [8.971, 6.123, 23.752], [8.994, 3.049, 18.309], [10.715, 2.163, 24.131], [1.824, -0.729, 19.811], [5.271, 7.828, 19.997], [1.966, 6.124, 23.754], [3.833, 3.228, 20.598], [10.716, 4.971, 24.181], [10.719, 8.785, 22.654], [10.719, -0.28, 24.182], [1.967, 4.651, 22.365], [5.388, 1.254, 20.315], [2.627, 3.947, 15.975], [5.656, 2.128, 14.117], [8.929, 1.906, 20.05], [3.719, 2.165, 24.132], [1.968, 0.87, 23.759], [2.31, 8.245, 15.786], [11.139, 2.575, 16.56], [5.523, 3.218, 16.301], [4.3, 4.119, 14.386], [2.893, 2.906, 12.211], [3.288, 6.499, 17.34], [2.171, 2.62, 16.501], [8.809, 5.766, 14.805], [2.711, 2.346, 17.971], [7.625, 1.866, 15.736], [3.914, 6.457, 14.898], [7.36, 5.628, 15.354], [1.784, 4.451, 18.891], [10.286, 5.357, 16.866], [2.882, 1.451, 15.813], [5.445, 0.703, 16.198], [6.171, 7.269, 18.053], [6.069, 1.963, 15.564], [3.451, 7.29, 16.046], [6.266, 4.298, 18.644], [10.285, 6.036, 15.474], [6.58, 4.304, 10.219], [1.493, 7.997, 18.595], [7.019, 9.251, 16.787], [6.205, 7.997, 16.705], [6.511, 5.052, 14.277]]}, "run_times": ["melt and quench of 2 cells with the learned potential PET-MAD, 64 runs (170 atoms): 2,454 to 5,757 s each on 4 vCPUs (AMD EPYC, Intel Xeon).", "r²SCAN relaxation, 128 runs (170 atoms): 108 to 1,222 s each on 16 vCPUs (AMD EPYC, Intel Xeon).", "HSE06 single point, 4 runs (170 atoms): 408 to 921 s each on 16 vCPUs (AMD EPYC, Intel Xeon)."]}